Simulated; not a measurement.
{"formula": "Ni4Al", "space_group": "I4/m", "property": "plasma frequency and Fermi velocity", "method": {"name": "r²SCAN", "program": "The DFT code and BoltzTraP2 26.3.1", "known_error": "In our tests on 28 metals, its plasma frequencies missed the measured ones by 13% in the median and were mostly too high, most of all in the magnets Fe and FeSn, at 1.7 and 2.6 times the measured."}, "notes": ["BoltzTraP2 interpolated the bands from 1352 irreducible k-points. The sums over the Fermi surface are at 300 K, without spin–orbit coupling. The plasma frequency is Drude's, unscreened. All electrons are taken to have one mean free path λ, which isn't calculated. Correlations that make electrons heavier are left out.", "These are the figures of the magnetic order that is given, and can change much with that order."], "caution": "The crystal's structure or ground state is in some doubt; see the notes after the results.", "structure": {"cell": {"a": 5.55, "c": 3.546}, "sites": [["Ni", "8h", 0.197, 0.3998, 0], ["Al", "2a", 0, 0, 0]], "relaxed_in": "r²SCAN", "starting_structure": "a calculated one from the Alexandria database"}, "values": {"plasma_frequency_eV": 4.89, "rms_fermi_velocity_1e5_m_per_s": 3.39, "resistivity_times_mean_free_path_1e-16_ohm_m2": 9.58, "lowest_plasma_frequency_eV": 4.83, "highest_plasma_frequency_eV": 4.99, "resistivity_times_mean_free_path_along_best_axis_1e-16_ohm_m2": 8.61, "resistivity_times_mean_free_path_along_worst_axis_1e-16_ohm_m2": 10.2, "spin_polarisation_of_current_percent": 71}, "ground_state": {"method": "r²SCAN", "program": "dft", "energy_above_hull_meV_per_atom": 49, "magnetic_order": "ferromagnetic"}, "notes_on_the_results": {"notes": ["The plasma frequency is 4.83 eV in the ab plane and 4.99 along c, with a root mean square of 4.89.", "The resistivity times λ is 10.2 × 10⁻¹⁶ Ω m² in the ab plane and 8.61 along c, with a harmonic mean of 9.58.", "The mean plasma frequency is 4.52 eV for the majority spin and 1.85 eV for the minority spin, which add in squares. In these sums the two spins have 0.21 and 0.66 states per eV and atom, with root-mean-square velocities of 6.40 and 1.47 × 10⁵ m/s. With one relaxation time, the current's spin polarisation is 71%, in favour of the majority spin.", "The remaining notes are on the crystal's structure and ground state.", "DFT often gives a metal weak moments that the real one lacks, so this one's may not be real."]}, "run_times": {"this_property": ["r²SCAN single point with band energies, 6 runs (5 atoms, 2,048 k-points, spin-polarised): from 9 s (bands at 320 k-points) to 16 s (bands at 676 k-points) on 16 vCPUs (AMD EPYC), summing to 74 s.", "BoltzTraP2, band interpolation and Boltzmann transport, 3 runs (5 atoms, 11 bands): from 23 s (1,352 irreducible k-points) to 30 s (181 irreducible k-points) on 4 vCPUs (AMD EPYC), summing to 81 s.", "Together these used 25 vCPU-minutes."]}}